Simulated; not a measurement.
{"formula": "AgZrVO5", "space_group": "C2/c", "property": "infrared spectrum", "method": {"name": "r²SCAN, from the harmonic vibrations at Γ and the Born charges", "program": "dft", "known_error": "In our tests of r²SCAN on 200 measured infrared and Raman lines of 41 crystals, half of the frequencies were within 1.6% and nine in ten within 7%, soft ones worst, but no intensity was compared with a measurement."}, "notes": ["By symmetry, the optical modes are 9Ag + 12Bg, seen in Raman spectra alone; and 11Au + 13Bu, seen in infrared spectra alone.", "Only a few kinds of bond are examined in naming a mode's motion, so it may also stretch others.", "The lines are at their harmonic, transverse frequencies, and a negative one is imaginary. Stability away from Γ wasn't calculated. Intensities are areas, averaged over directions and for a mole of the formula as it's written. A relative one has the largest as 100, and is null where symmetry forbids the line. Brackets give the direction of the field that is absorbed. Only the main shares of the kinetic energy are given.", "The remaining notes are on the crystal's structure and ground state.", "r²SCAN puts Cu's and Ag's filled d levels too high, so such a compound's gap is typically 0.8 to 1.5 eV too narrow, and can close."], "caution": "Some of these results are doubtful; see the notes after them.", "values": {"infrared_active_lines": 24, "strongest_line_cm-1": null, "as_calculated_for_the_unstable_structure": {"strongest_line_cm-1": 768, "its_intensity_km_per_mol": 2008, "total_intensity_km_per_mol": 10832, "highest_polar_longitudinal_frequency_cm-1": 918, "lines": [{"frequency_cm-1": -51, "symmetry": "Bg", "relative_intensity": null, "raman_active": true, "kinetic_energy": "O 70%, Ag 18%"}, {"frequency_cm-1": -20, "symmetry": "Bu (⊥ b)", "relative_intensity": 3, "raman_active": false, "kinetic_energy": "Ag 63%, O 20%"}, {"frequency_cm-1": 36, "symmetry": "Bg", "relative_intensity": null, "raman_active": true, "kinetic_energy": "Ag 86%"}, {"frequency_cm-1": 42, "symmetry": "Bu (⊥ b)", "relative_intensity": 0, "raman_active": false, "kinetic_energy": "Ag 58%, Zr 17%, O 15%"}, {"frequency_cm-1": 44, "symmetry": "Bg", "relative_intensity": null, "raman_active": true, "kinetic_energy": "Ag 96%"}, {"frequency_cm-1": 78, "symmetry": "Au (∥ b)", "relative_intensity": 0, "raman_active": false, "kinetic_energy": "O 45%, Zr 33%, Ag 16%"}, {"frequency_cm-1": 79, "symmetry": "Bu (⊥ b)", "relative_intensity": 0, "raman_active": false, "kinetic_energy": "O 54%, Zr 34%"}, {"frequency_cm-1": 97, "symmetry": "Ag", "relative_intensity": null, "raman_active": true, "kinetic_energy": "Ag 67%, O 28%"}, {"frequency_cm-1": 107, "symmetry": "Bg", "relative_intensity": null, "raman_active": true, "kinetic_energy": "O 74%, V 26%", "motion": "shifts VO₄ groups"}, {"frequency_cm-1": 128, "symmetry": "Bu (⊥ b)", "relative_intensity": 12, "raman_active": false, "kinetic_energy": "Zr 45%, O 41%"}, {"frequency_cm-1": 131, "symmetry": "Au (∥ b)", "relative_intensity": 0, "raman_active": false, "kinetic_energy": "Ag 36%, O 32%, Zr 27%"}, {"frequency_cm-1": 151, "symmetry": "Bu (⊥ b)", "relative_intensity": 10, "raman_active": false, "kinetic_energy": "Zr 48%, O 46%"}, {"frequency_cm-1": 151, "symmetry": "Ag", "relative_intensity": null, "raman_active": true, "kinetic_energy": "O 60%, Ag 30%"}, {"frequency_cm-1": 174, "symmetry": "Bu (⊥ b)", "relative_intensity": 23, "raman_active": false, "kinetic_energy": "O 83%, Zr 16%"}, {"frequency_cm-1": 193, "symmetry": "Bg", "relative_intensity": null, "raman_active": true, "kinetic_energy": "O 77%, V 23%"}, {"frequency_cm-1": 200, "symmetry": "Bu (⊥ b)", "relative_intensity": 21, "raman_active": false, "kinetic_energy": "O 47%, Zr 37%, V 16%"}, {"frequency_cm-1": 204, "symmetry": "Au (∥ b)", "relative_intensity": 24, "raman_active": false, "kinetic_energy": "Zr 52%, O 40%"}, {"frequency_cm-1": 224, "symmetry": "Ag", "relative_intensity": null, "raman_active": true, "kinetic_energy": "O 68%, V 32%"}, {"frequency_cm-1": 240, "symmetry": "Au (∥ b)", "relative_intensity": 8, "raman_active": false, "kinetic_energy": "Zr 48%, O 38%"}, {"frequency_cm-1": 242, "symmetry": "Bg", "relative_intensity": null, "raman_active": true, "kinetic_energy": "O 74%, V 26%", "motion": "shifts VO₄ groups"}, {"frequency_cm-1": 261, "symmetry": "Bu (⊥ b)", "relative_intensity": 20, "raman_active": false, "kinetic_energy": "O 77%, Zr 21%"}, {"frequency_cm-1": 270, "symmetry": "Au (∥ b)", "relative_intensity": 0, "raman_active": false, "kinetic_energy": "Zr 47%, O 42%"}, {"frequency_cm-1": 283, "symmetry": "Bg", "relative_intensity": null, "raman_active": true, "kinetic_energy": "O 92%"}, {"frequency_cm-1": 316, "symmetry": "Ag", "relative_intensity": null, "raman_active": true, "kinetic_energy": "O 100%", "motion": "bends VO₄ groups"}, {"frequency_cm-1": 321, "symmetry": "Au (∥ b)", "relative_intensity": 16, "raman_active": false, "kinetic_energy": "O 95%", "motion": "bends VO₄ groups"}, {"frequency_cm-1": 349, "symmetry": "Bu (⊥ b)", "relative_intensity": 13, "raman_active": false, "kinetic_energy": "O 69%, V 26%", "motion": "bends VO₄ groups"}, {"frequency_cm-1": 360, "symmetry": "Ag", "relative_intensity": null, "raman_active": true, "kinetic_energy": "O 98%", "motion": "bends VO₄ groups"}, {"frequency_cm-1": 369, "symmetry": "Au (∥ b)", "relative_intensity": 6, "raman_active": false, "kinetic_energy": "O 82%", "motion": "bends VO₄ groups"}, {"frequency_cm-1": 377, "symmetry": "Bg", "relative_intensity": null, "raman_active": true, "kinetic_energy": "O 77%, V 23%", "motion": "bends VO₄ groups"}, {"frequency_cm-1": 379, "symmetry": "Bu (⊥ b)", "relative_intensity": 3, "raman_active": false, "kinetic_energy": "O 75%, V 17%", "motion": "bends VO₄ groups"}, {"frequency_cm-1": 388, "symmetry": "Au (∥ b)", "relative_intensity": 13, "raman_active": false, "kinetic_energy": "O 73%, Zr 22%", "motion": "bends VO₄ groups"}, {"frequency_cm-1": 404, "symmetry": "Ag", "relative_intensity": null, "raman_active": true, "kinetic_energy": "O 85%", "motion": "bends VO₄ groups"}, {"frequency_cm-1": 420, "symmetry": "Bg", "relative_intensity": null, "raman_active": true, "kinetic_energy": "O 83%, V 17%", "motion": "bends VO₄ groups"}, {"frequency_cm-1": 426, "symmetry": "Au (∥ b)", "relative_intensity": 5, "raman_active": false, "kinetic_energy": "O 67%, Zr 28%"}, {"frequency_cm-1": 433, "symmetry": "Bu (⊥ b)", "relative_intensity": 95, "raman_active": false, "kinetic_energy": "O 94%", "motion": "stretches Zr–O"}, {"frequency_cm-1": 455, "symmetry": "Ag", "relative_intensity": null, "raman_active": true, "kinetic_energy": "O 95%"}, {"frequency_cm-1": 670, "symmetry": "Bg", "relative_intensity": null, "raman_active": true, "kinetic_energy": "O 89%", "motion": "stretches Zr–O"}, {"frequency_cm-1": 761, "symmetry": "Bu (⊥ b)", "relative_intensity": 92, "raman_active": false, "kinetic_energy": "O 63%, V 37%", "motion": "stretches V–O antisymmetrically"}, {"frequency_cm-1": 768, "symmetry": "Bg", "relative_intensity": null, "raman_active": true, "kinetic_energy": "O 67%, V 33%", "motion": "stretches V–O antisymmetrically"}, {"frequency_cm-1": 768, "symmetry": "Au (∥ b)", "relative_intensity": 100, "raman_active": false, "kinetic_energy": "O 62%, V 38%", "motion": "stretches V–O antisymmetrically"}, {"frequency_cm-1": 773, "symmetry": "Bu (⊥ b)", "relative_intensity": 72, "raman_active": false, "kinetic_energy": "O 66%, V 33%", "motion": "stretches V–O antisymmetrically"}, {"frequency_cm-1": 776, "symmetry": "Ag", "relative_intensity": null, "raman_active": true, "kinetic_energy": "O 67%, V 33%", "motion": "stretches V–O antisymmetrically"}, {"frequency_cm-1": 881, "symmetry": "Au (∥ b)", "relative_intensity": 2, "raman_active": false, "kinetic_energy": "O 99%", "motion": "stretches V–O symmetrically"}, {"frequency_cm-1": 906, "symmetry": "Ag", "relative_intensity": null, "raman_active": true, "kinetic_energy": "O 100%", "motion": "stretches V–O symmetrically"}, {"frequency_cm-1": 915, "symmetry": "Bg", "relative_intensity": null, "raman_active": true, "kinetic_energy": "O 80%, V 20%", "motion": "stretches V–O antisymmetrically"}]}}, "structure": {"cell": {"a": 7.407, "b": 8.914, "c": 7.714, "beta": 114.99}, "sites": [["Ag", "4e", 0, 0.3217, 0.25], ["Zr", "4a", 0, 0, 0], ["V", "4e", 0, 0.6652, 0.25], ["O", "4e", 0, 0.0725, 0.25], ["O", "8f", 0.0757, 0.2216, 0.6152], ["O", "8f", 0.1931, 0.4466, 0.8966]], "relaxed_in": "r²SCAN", "starting_structure": "a calculated one from the Alexandria database"}, "ground_state": {"method": "r²SCAN", "program": "dft", "energy_above_hull_meV_per_atom": 37, "magnetic_order": "none"}, "notes_on_the_results": {"notes": ["The second strongest line, at 433 cm⁻¹, is 95% as strong as the strongest, so a small error could make them change places. No line or strength counts as a value, since the structure is unstable.", "The Born charges, as means over directions and each element's atoms, are 1.24 for Ag, 6.64 for Zr, 4.23 for V and −2.42 for O. A line's dipole needn't follow from the mean Born charges, since their principal values run from 5.24 to 7.55 for Zr and from −5.31 to −0.79 for O.", "An imaginary frequency means that in r²SCAN the crystal would distort along that vibration. Moving the atoms along the vibration at 51i cm⁻¹ would lower the space group to P-1."]}, "run_times": {"this_property": ["r²SCAN DFPT Γ-point phonons, permittivity and Born charges with their ground state (16 atoms, 84 k-points, further k-points of its own for the field's response): 86 s on 16 vCPUs (Intel Xeon)."]}}